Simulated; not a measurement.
{"formula": "PdPt2Cu9", "space_group": "P4/mmm", "property": "relaxed structure and formation energy", "method": {"name": "r²SCAN", "program": "dft", "known_error": "On alloys and other crystals with few anions or none in our tests, it missed measured formation enthalpies by 0.05 eV per atom and volumes by 1.5% on average. Its competing phases and elements may have used any of our builds. Put on one zero, their energies agreed within 0.13 meV per atom in nine of ten, but about one magnetic run in fifty ended in another state."}, "notes": ["A learned potential took the relaxation's first steps, and DFT finished it. No distortion of lower symmetry was looked for, except any that an order of spins or orbitals brings, so the crystal may be unstable against one.", "The values with spin–orbit coupling rest on a further run, with no atom moved. All the others leave it out.", "The hull is built from a list of measured and predicted phases of these elements, in the same method. Most of those were relaxed by a learned potential and then loosely by DFT, which in a few left the potential's cell as it was.", "In our tests the cohesive energies of 22 transition metals missed by 0.4 eV per atom on average, and a compound carries its elements' errors in proportion.", "The states at the Fermi level are averaged over about 0.1 eV.", "A label such as Cu1 counts that element's sites, in the structure's order.", "The formation energy is relative to fcc Pd (ferromagnetic in r²SCAN, unlike the real metal; the moments lower that metal by about 10 meV per Pd atom), fcc Pt and fcc Cu.", "Our list of phases has no other structure of this formula, so none was compared."], "values": {"formation_energy_eV_per_atom": -0.139, "energy_above_hull_meV_per_atom": 2, "cohesive_energy_eV_per_atom": 4.35, "band_gap_eV": 0.0, "states_at_fermi_level_per_eV_per_atom": 0.38, "unenhanced_sommerfeld_coefficient_mJ_per_K2_per_mol_of_atoms": 0.9, "density_g_per_cm3": 11.86, "volume_Å3_per_atom": 12.46, "magnetic_order": "none", "formation_energy_with_spin_orbit_eV_per_atom": -0.131, "band_gap_with_spin_orbit_eV": 0.0, "states_at_fermi_level_with_spin_orbit_per_eV_per_atom": 0.41, "dimensions_of_bonding": 3, "is_polar": false, "nearest_neighbours_Å": {"Cu–Cu": 2.6, "Pd–Cu": 2.6, "Pt–Cu": 2.6}, "neighbours": {"Pd": "12 Cu at 2.60 Å [cuboctahedron]", "Pt": "12 Cu at 2.60 Å [cuboctahedron]", "Cu1": "8 Cu at 2.60 Å and 4 Pd at 2.60 Å [cuboctahedron]", "Cu2": "8 Cu (4 at 2.60 and 4 at 2.61 Å) and 4 Pt at 2.60 Å [cuboctahedron]", "Cu3": "8 Cu (4 at 2.60 and 4 at 2.61 Å) and 4 Pt at 2.60 Å [cuboctahedron]", "Cu4": "2 Pd at 2.60 Å, 8 Cu at 2.60 Å and 2 Pt at 2.60 Å [cuboctahedron]"}, "shortest_distances_of_other_pairs_Å": {"Pd–Pt": 3.67, "Pd–Pd": 3.68, "Pt–Pt": 3.68}, "lowest_mixture_of_other_formulas": [{"formula": "PtCu3", "space_group": "P4/mmm", "share_of_atoms": 0.667, "formation_energy_eV_per_atom": -0.16, "structure_is_by_analogy": true}, {"formula": "PdCu3", "space_group": "P4/mmm", "share_of_atoms": 0.333, "formation_energy_eV_per_atom": -0.102, "structure_is_from": "the Materials Project"}], "energy_above_that_mixture_meV_per_atom": 2}, "structure": {"cell": {"a": 3.681, "c": 11.034}, "sites": [["Pd", "1a", 0, 0, 0], ["Pt", "2g", 0, 0, 0.333], ["Cu", "1c", 0.5, 0.5, 0], ["Cu", "2e", 0, 0.5, 0.5], ["Cu", "2h", 0.5, 0.5, 0.3326], ["Cu", "4i", 0, 0.5, 0.1662]], "relaxed_in": "r²SCAN", "before_relaxation": {"source": "a calculated one from the Alexandria database", "space_group": "P4/mmm", "cell": {"a": 3.724, "c": 11.177}, "sites": [["Pd", "1a", 0, 0, 0], ["Pt", "2g", 0, 0, 0.3331], ["Cu", "1c", 0.5, 0.5, 0], ["Cu", "2e", 0, 0.5, 0.5], ["Cu", "2h", 0.5, 0.5, 0.3331], ["Cu", "4i", 0, 0.5, 0.1665]]}}, "notes_on_the_results": {"notes": ["The relaxed crystal is itself among the listed phases, one from Alexandria.", "No lower state came from starting with parallel or opposed spins."]}, "run_times": {"relaxation_and_ground_state": ["The learned potential PET-MAD, first guess at the structure, which DFT may not use (12 atoms): 12 s on 4 vCPUs (AMD EPYC).", "r²SCAN single point, 8 runs (12 atoms): from 9 s (200 k-points, light settings) to 24 s (200 k-points, spin-polarised, light settings) on 4 vCPUs (AMD EPYC), summing to 2.2 min.", "r²SCAN single point, 4 runs (24 atoms, spin-polarised, light settings): from 12 s (100 k-points) to 25 s (128 k-points) on 16 vCPUs (AMD EPYC), summing to 69 s.", "r²SCAN relaxation, 2 runs (12 atoms, 4 steps): 9 s (588 k-points) and 12 s (256 k-points) on 16 vCPUs (AMD EPYC).", "r²SCAN single point with band energies (12 atoms, 288 k-points, bands at 149 k-points): 13 s on 16 vCPUs (AMD EPYC).", "r²SCAN single point with density of states (12 atoms, 128 k-points, 1,024-point k-mesh for the density of states): 22 s on 4 vCPUs (AMD EPYC).", "r²SCAN+SOC single point with density of states (12 atoms, 128 k-points, 1,024-point k-mesh for the density of states): 39 s on 16 vCPUs (AMD EPYC).", "Together these used 49 vCPU-minutes."]}}